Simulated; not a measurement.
{"formula": "Y3AlO6", "space_group": "R-3", "property": "Seebeck coefficient against doping and temperature", "of": {"carriers": "electrons"}, "method": {"name": "Boltzmann equation at a constant relaxation time, on HSE06's bands with spin–orbit coupling, as our own script fitted them to its levels and r²SCAN's", "program": "The DFT code and BoltzTraP2 26.3.1", "known_error": "In our only tests with gaps over 1 eV in r²SCAN, on three oxides and TiCoSb, whose gaps reach 2.2 eV, it fell short of all 14 measured coefficients, typically by a third."}, "notes": ["BoltzTraP2 interpolated the bands from 160 k-points that symmetry leaves distinct, and misses further points near the edges by about 4 meV.", "Each mass is that of one parabolic band with as many electrons and the same conductivity or Seebeck coefficient.", "The values without an axis are for grains of all orientations side by side.", "While one sign of carrier conducts, the coefficient depends on how the relaxation time changes with energy, and not on its length. The second set of values has scattering in proportion to the density of states, which in doped crystals missed measurements by more, nearly always falling short, and sometimes had the wrong sign.", "Doping only moves the Fermi level in the static crystal's bands, which is crude at 10²¹ per cm³. Phonon drag and polarons are left out, and whether the crystal can be so doped or so heated isn't calculated.", "The remaining notes are on the crystal's structure and ground state.", "The gap in r²SCAN is typically 20 to 30% too narrow, by our tests."], "caution": "Some of these results are doubtful; see the notes after them.", "structure": {"cell": {"a": 9.245, "c": 10.576}, "sites": [["Y", "18f", 0.042, 0.2681, 0.2023], ["Al", "3a", 0, 0, 0], ["Al", "3b", 0, 0, 0.5], ["O", "18f", 0.0273, 0.1809, 0.8911], ["O", "18f", 0.0284, 0.1955, 0.4033]], "relaxed_in": "r²SCAN", "starting_structure": "a calculated one from the Materials Project"}, "values": {"net_doping_per_cm3": [1e+18, 1e+19, 1e+20, 1e+21], "seebeck_coefficient_microvolt_per_K": {"300 K": [-684, -486, -293, -123], "600 K": [-762, -564, -366, -171], "900 K": [-794, -596, -398, -200]}, "seebeck_coefficient_with_scattering_by_density_of_states_microvolt_per_K": {"300 K": [-606, -408, -219, -76], "600 K": [-713, -515, -319, -141], "900 K": [-768, -570, -373, -184]}, "seebeck_coefficient_by_axis_microvolt_per_K": {"a": {"300 K": [-691, -493, -299, -128], "600 K": [-766, -567, -369, -173], "900 K": [-797, -598, -400, -202]}, "c": {"300 K": [-672, -474, -280, -114], "600 K": [-754, -556, -358, -166], "900 K": [-789, -590, -392, -195]}}, "conductivity_over_relaxation_time_1e18_per_ohm_m_s": {"300 K": [0.019, 0.19, 1.9, 17], "600 K": [0.016, 0.16, 1.5, 14], "900 K": [0.013, 0.13, 1.3, 12]}, "conductivity_over_relaxation_time_by_axis_1e18_per_ohm_m_s": {"a": {"300 K": [0.018, 0.18, 1.8, 18], "600 K": [0.016, 0.16, 1.6, 15], "900 K": [0.013, 0.13, 1.3, 12]}, "c": {"300 K": [0.02, 0.2, 2.0, 17], "600 K": [0.015, 0.15, 1.5, 13], "900 K": [0.012, 0.12, 1.2, 11]}}, "fermi_level_above_the_conduction_band_bottom_eV": {"300 K": [-0.13, -0.07, -0.01, 0.08], "600 K": [-0.33, -0.21, -0.09, 0.04], "900 K": [-0.55, -0.38, -0.19, 0.0]}, "conductivity_mass_in_electron_masses": {"300 K": [1.5, 1.5, 1.5, 1.6], "600 K": [1.8, 1.8, 1.8, 2.0], "900 K": [2.2, 2.2, 2.2, 2.4]}, "seebeck_mass_in_electron_masses": {"300 K": [4.4, 4.4, 4.5, 4.7], "600 K": [4.0, 4.0, 4.0, 3.7], "900 K": [3.4, 3.4, 3.4, 3.2]}, "highest_power_factor_over_relaxation_time_1e10_W_per_m_K2_s": {"300 K": 27, "600 K": 42, "900 K": 47}, "doping_at_that_power_factor_per_cm3": {"300 K": 7e+20, "600 K": 9e+20, "900 K": 1e+21}, "seebeck_coefficient_at_that_power_factor_microvolt_per_K": {"300 K": -144, "600 K": -184, "900 K": -200}, "gap_of_these_bands_eV": 6.37}, "ground_state": {"method": "r²SCAN", "program": "dft", "energy_above_hull_meV_per_atom": 59, "magnetic_order": "none"}, "notes_on_the_results": {"notes": ["The bands are r²SCAN's, corrected by a fit to HSE06's own levels at 36 k-points. Near the edges the fit misses a point that is left out of it by about 6 meV, on average.", "The bands have a gap of 6.37 eV, against a gap of 5.27 eV in r²SCAN with spin–orbit coupling.", "Within 0.3 eV of their bottom, the conduction bands have minima at Γ (one valley), at the zone-boundary point k = (0.5, 0.5, 0) (3 valleys, 0.01 eV higher), at a point near k = (0, 0, 0.1) (2 valleys, 0.02 eV higher) and at the zone-boundary point k = (0.5, 0, 0.5) (3 valleys, 0.16 eV higher). Here k is in the reciprocal axes of the conventional cell. Valleys with a barrier of under 15 meV between them count as one.", "The highest power factor is sought among the dopings of 10¹⁷ to 10²¹ per cm³ that give the coefficient the carriers' own sign, and leave the Fermi level within 0.5 eV of the gap. At 900 K it is still rising at one of those limits.", "The remaining notes are on the crystal's structure and ground state.", "Another structure of this formula, one from the Materials Project in space group Cmc2_1, lies 43 meV per atom below the crystal."]}, "run_times": {"this_property": ["r²SCAN+SOC single point with band energies, 7 runs (20 atoms, 54 k-points): from 9 s (bands at 4 k-points) to 37 s (bands at 77 k-points) on 16 vCPUs (AMD EPYC), summing to 2.0 min.", "Gaussian-process model of a hybrid's correction to the bands, 3 runs: 1 to 2 s each on 4 vCPUs (AMD EPYC), summing to 4 s.", "HSE06+SOC single point with band energies, 3 runs (20 atoms, 3×3×3 k-mesh, light settings): from 76 s to 91 s (both of those: bands at 9 k-points) on 32 vCPUs (AMD EPYC), summing to 4.2 min.", "BoltzTraP2, band interpolation and Boltzmann transport (20 atoms, 20 bands, 160 irreducible k-points): 24 s on 4 vCPUs (AMD EPYC).", "BoltzTraP2, band interpolation and search for valleys (20 atoms, 20 bands, 160 irreducible k-points): 10 s on 4 vCPUs (AMD EPYC).", "Together these used 2.8 vCPU-hours."]}}